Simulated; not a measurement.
{"formula": "Ag3TaO4", "space_group": "C2/c", "property": "vacancy", "of": {"defect": "O vacancy", "site": ["O", "8f", 0.1389, 0.2704, 0.7289], "charge": 0}, "method": {"name": "r²SCAN supercell, relaxed in a fixed cell", "program": "dft", "known_error": "In 25 pure metals the vacancy's energy was 0.3 eV from the measured one on average and up to 1.1 eV off, and O's in twelve oxides 0.8 eV and up to 1.9; no alloy or metallic compound was checked, and of magnetic compounds only two oxides, whose O vacancies were 0.3 and 0.9 eV too high."}, "notes": ["It is in a supercell of 64 atoms that repeats every 10.2 Å.", "In the compound the chemical potential of O is at most its element's, and wherever it is lower, the vacancy costs less by as much.", "Only the neutral defect was calculated, though in a crystal with a gap a charged one may cost less.", "An element's sites are numbered in the order in which the structure lists them.", "The values leave out spin–orbit coupling.", "The remaining notes are on the crystal's structure and ground state.", "r²SCAN puts Cu's and Ag's filled d levels too high, so such a compound's gap is typically 0.8 to 1.5 eV too narrow, and can close."], "values": {"formation_energy_with_its_atom_put_in_its_element_eV": 3.16, "the_same_with_no_atom_moved_eV": 4.24, "element_as": "O₂ molecules", "change_of_net_moment_muB": 0.0}, "structure": {"cell": {"a": 10.091, "b": 5.103, "c": 10.666, "beta": 115.65}, "sites": [["Ag", "4a", 0, 0, 0], ["Ag", "8f", 0.2304, 0.4526, 0.0875], ["Ta", "4e", 0, 0.5198, 0.25], ["O", "8f", 0.0866, 0.3093, 0.4085], ["O", "8f", 0.1389, 0.2704, 0.7289]], "relaxed_in": "r²SCAN", "starting_structure": "a calculated one from the Open Quantum Materials Database"}, "ground_state": {"method": "r²SCAN", "program": "dft", "energy_above_hull_meV_per_atom": 88, "magnetic_order": "none"}, "notes_on_the_results": {"notes": ["Of the sites that DFT relaxed, the cheapest is O2.", "Relaxing moves the nearest atoms: 1 Ta by 0.04 Å inwards; 1 Ag by 0.38 Å inwards. The distances that shorten by 0.4 Å or more, to under 3.6 Å, are 1 Ag–Ta from 3.47 to 2.82 Å, 1 Ag–Ta from 3.35 to 2.90 Å, 1 Ag–Ag from 4.18 to 2.74 Å, 1 Ag–Ag from 3.49 to 2.85 Å, 1 Ag–Ta from 3.83 to 3.27 Å, 1 Ag–Ag from 4.06 to 3.04 Å and 3 more, which may include new bonds. One further Ag atom moves by 1.2 Å.", "The crystal's gap in r²SCAN is 1.10 eV, and the vacancy leaves no level deep in it, and no free electrons or holes. Its filled levels lie in the valence band or near it, so any electrons that it frees lie that low, which doesn't rule out a deep donor.", "A learned potential (PET-OMat) gave DFT its first guesses, and found no other low minimum by pushing the atoms around this vacancy. Also relaxed: O1, 0.03 eV higher (its largest move is Ag's 1.00 Å and its shortest new contact is Ag–Ag at 2.73 Å); O2 from the undistorted crystal, 0.24 eV higher (its largest move is O's 0.79 Å and its shortest new contact is Ag–O at 2.60 Å)."]}, "run_times": {"this_property": ["The learned potential PET-OMat, relaxations of a supercell with a vacancy (63 atoms, 2 defect positions): 89 s on 16 vCPUs (AMD EPYC).", "r²SCAN relaxation in a fixed cell, 5 runs (6 k-points): from 26 s (64 atoms, 6 steps) to 48 s (63 atoms, 10 steps) on 16 vCPUs (AMD EPYC), summing to 3.4 min.", "r²SCAN single point, 12 runs (63 atoms): from 14 s (6 k-points) to 72 s (6 k-points, spin-polarised) on 16 vCPUs, summing to 6.6 min.", "r²SCAN single point, 2 runs (16 atoms): 8 s (24 k-points) and 10 s (64 k-points) on 4 vCPUs (AMD EPYC).", "Together these used 3.1 vCPU-hours.", "Its runs, timed or not, include those on the perfect crystal, but not any shared ones behind its element's energy."]}}